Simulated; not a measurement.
{"formula": "V6CrCo", "space_group": "Pm-3", "property": "electric field gradients and quadrupole couplings", "method": {"name": "r²SCAN", "program": "dft", "known_error": "In our tests on 74 crystals, none a known magnet or with a U, 83 quadrupole couplings lay typically 10% from the measured ones, but small ones can be far off, and in four salts with nearly degenerate d orbitals Fe's Mössbauer splittings were mostly 1.6 to 3 times too large."}, "notes": ["The gradients are for atoms at rest. Vzz is the tensor's principal value of largest size. A coupling is the size of eQVzz/h, for the isotope's tabulated quadrupole moment Q (Stone, IAEA, INDC(NDS)-0833, 2021).", "The remaining notes are on the crystal's structure and ground state.", "r²SCAN puts the magnetic metals Cr, Fe and Co too low in energy beside many of their compounds, so one that has been made can seem unstable, most of all where that element is among its competing phases.", "r²SCAN can give a metal moments that are too large, or that the real one lacks, and can choose the wrong order."], "caution": "Some of these results are doubtful; see the notes after them.", "structure": {"cell": {"a": 4.659}, "sites": [["V", "6f", 0.2519, 0, 0.5], ["Cr", "1a", 0, 0, 0], ["Co", "1b", 0.5, 0.5, 0.5]], "relaxed_in": "r²SCAN", "starting_structure": "a calculated one from the Alexandria database"}, "values": {"sites": {"V": {"Vzz_1e21_V_per_m2": 4.98, "asymmetry": 0.26, "Vzz_axis": "along ⟨100⟩ (towards a neighbouring V)", "isotope": "51V", "quadrupole_coupling_size_MHz": 6.27, "highest_NQR_line_MHz": 1.33}, "Cr": {"Vzz_1e21_V_per_m2": 0.15, "asymmetry": 0.16, "isotope": "53Cr", "quadrupole_coupling_size_MHz": 0.538, "highest_NQR_line_MHz": 0.27}, "Co": {"Vzz_1e21_V_per_m2": -0.06, "asymmetry": 0.88, "isotope": "59Co", "quadrupole_coupling_size_MHz": 0.659, "highest_NQR_line_MHz": 0.13}}}, "ground_state": {"method": "r²SCAN", "program": "dft", "energy_above_hull_meV_per_atom": 40, "magnetic_order": "antiferromagnetic"}, "notes_on_the_results": {"notes": ["By Löwdin's projections, V's d orbitals hold 4.02 electrons, and dxy + dx²−y² − (dxz + dyz)/2 − dz² is −0.30, with z along the axis of Vzz. These counts move charge from anions to cations, so they compare only between sites with like neighbours, and to about 0.03 electron. A positive imbalance makes Vzz more positive, but uneven p orbitals, which aren't counted, often outweigh it.", "At Cr and Co, a coarser mesh of k-points may change the gradient by up to a quarter, or by 0.04 × 10²¹ V/m² where it is small.", "The gradients are those of the magnetic state, whose order, uneven filling of the orbitals or slight distortion can give a site a gradient or an asymmetry that the structure's symmetry forbids. Where it makes a site's atoms differ, the largest is given. Vzz runs from +4.45 to +4.98 at V. An NQR line leaves out the hyperfine field of that order, which would split it.", "Where the asymmetry is near 1, Vzz's sign and axis say little."]}, "run_times": {"this_property": ["r²SCAN single point with electric field gradients, 2 runs (16 atoms, spin-polarised): 25 s (448 k-points) and 40 s (900 k-points) on 16 vCPUs (AMD EPYC).", "r²SCAN single point (16 atoms, 432 k-points, spin-polarised): 33 s on 16 vCPUs (AMD EPYC).", "Together these used 26 vCPU-minutes."]}}